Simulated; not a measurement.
{"formula": "HgSbP", "space_group": "P3m1", "property": "lattice thermal conductivity", "of": {"temperature_K": 600}, "method": {"name": "the phonons' Boltzmann equation with three-phonon, four-phonon and isotope scattering but none by electrons, and wave-like tunnelling between branches, on forces from r²SCAN+rVV10", "program": "The DFT code, phono3py 4.13 and FourPhonon 1.3, with our own scripts for the force constants", "known_error": "In our tests near 300 K, some in PBEsol, crystals that were too anharmonic for this method or had imaginary modes came out at 0.3 to 4 times the measured value."}, "notes": ["Sb and P are ordered here on sites with like surroundings, over which a real sample may mix them at random. The conductivity is the ordered model's. Scattering by disorder is left out, so the disordered alloy's may be several times lower, above all where it mixes unlike masses.", "The supercells' electrons are smeared by 0.2 eV, which weakens any anomaly that comes from the Fermi surface.", "Wavevectors q are in the reciprocal axes of the conventional cell.", "The values leave out spin–orbit coupling."], "caution": "Some of these results are doubtful; see the notes after them.", "values": {"conductivity_W_per_m_K": null}, "structure": {"cell": {"a": 3.86, "c": 5.565}, "sites": [["Hg", "1a", 0, 0, 0], ["Sb", "1b", "1/3", "2/3", 0.4003], ["P", "1c", "2/3", "1/3", 0.658]], "relaxed_in": "r²SCAN+rVV10", "starting_structure": "a calculated one from the Alexandria database"}, "ground_state": {"method": "r²SCAN+rVV10", "program": "dft", "energy_above_hull_meV_per_atom": 122, "magnetic_order": "none"}, "notes_on_the_results": {"notes": ["The conductivity isn't settled, since in displacements as large as thermal motion's at 600 K the cubic forces are 34.8% of the harmonic ones, and we trust force constants of the lattice at rest only up to 30%. Its phonons' widths are on average 7.9% of their frequencies. The fitted force constants give no imaginary phonon.", "The solution itself came to 0.71 W/(m K), as a mean over directions. That and the figures below may be far off, and count as no values. In our tests, crystals that were too anharmonic mostly came out at 0.4 to 0.9 times their measured conductivities, but CuI at 4 times. The force constants were fitted to the forces in 128 randomly displaced supercells, without the long-range forces of Born charges, which need a gap.", "By direction, the solution came to 0.80 W/(m K) in the plane of a and b, and 0.51 along c.", "In r²SCAN+rVV10 the crystal has no gap, or one of under 0.1 eV. Heat that electrons carry, which is most of a good metal's, is left out, and so is their scattering of phonons. In our test, InAs, InSb and black phosphorus, whose calculated gaps are under 0.1 eV, came within 13% of their measured conductivities. Cu, TiC and θ-TaN came within 15% of the lattice's part in published calculations that have that scattering, but W was 4 times as high. Al was about 2 to 3.5 times as high as published even without it. TiN, HfN, TaC and NbC, which were checked for their high values, were 4 to 9 times as high as published lattice parts.", "The heat capacity is 1.71 MJ/(m³ K). In displacements as large as classical thermal motion's, the cubic forces are 35% of the harmonic ones. The strongest bonds set that figure, which says little of a loosely held atom. Over all the modes, most of which carry little heat, the phonons' widths are on average 7.9% of their frequencies, and would be 5.1% without four-phonon scattering. Four-phonon collisions make 30% of the scattering of those that carry the heat.", "Half of the heat is carried by phonons below 40 cm⁻¹, and nine tenths below 216, in a spectrum that reaches 282 and whose widest gap runs from 118 to 175. Half is carried by free paths of over 1.7 nm, in modes that hold 7.8% of the heat capacity. Half is carried by phonons that are faster than 1.4 km/s, and half by those that live longer than 1.7 ps. These medians follow whichever modes still carry the heat, so more scattering can raise them.", "By frequency, in steps of 25 cm⁻¹ from zero, the shares of the heat are 27, 30, 7, 12, 4, 0, 0, 3, 11 and 4%, with 3% above 250. By branch, counted from the lowest at each wavevector, the first 6 carry 20, 24, 16, 6, 9 and 4%, and the other 3 together 21%.", "These are the 8 modes with the largest shares of the heat on this mesh of 6,615 wavevectors, each with its number of equivalent wavevectors, its frequency, speed and lifetime, and their joint share: branch 2 at q = (1/21, 0, 0), ×6, 9 cm⁻¹, 2.0 km/s, 38 ps, 2.8%; branch 2 at q = (0, 1/21, 1/15), ×6, 7 cm⁻¹, 1.6 km/s, 60 ps, 2.2%; branch 3 at q = (1/21, 0, 0), ×6, 15 cm⁻¹, 3.2 km/s, 11 ps, 2.0%; branch 3 at q = (1/21, 0, 1/15), ×6, 15 cm⁻¹, 2.5 km/s, 11 ps, 1.0%; branch 2 at q = (1/21, 1/21, 1/15), ×12, 16 cm⁻¹, 2.3 km/s, 6.8 ps, 0.8%; branch 3 at q = (0, 0, 1/15), ×2, 9 cm⁻¹, 2.3 km/s, 30 ps, 0.8%; branch 1 at q = (1/21, 0, 1/15), ×6, 9 cm⁻¹, 1.7 km/s, 19 ps, 0.8%; branch 3 at q = (1/21, 1/21, 1/15), ×12, 27 cm⁻¹, 2.9 km/s, 3.8 ps, 0.8%. The modes nearest Γ also stand for the longer waves that the mesh misses, so their shares, and those of the lowest frequencies, depend on the mesh. The four-phonon rates are sampled at random, so the lifetime and share of a mode that is scattered mostly that way can be far off.", "It would be 46% higher without four-phonon scattering, the same with one isotope of each element, and 3% lower by relaxation times, which treat every collision as resisting the flow. Tunnelling between modes gives 19% of it, or 0.13 W/(m K), which is left out of the shares of the heat above. Our own correction for the longest sound waves, which phono3py's mesh samples poorly, gives 4% of the conductivity. In grains of 100 nm, whose walls scatter every phonon, it is 0.66 W/(m K), or 93% as much. That includes 0.13 W/(m K) of tunnelling, which was calculated again with the walls' scattering added to the modes' widths. Of the heat in those grains, tunnelling aside, half is carried below 43 cm⁻¹ and nine tenths below 217, and the lowest three branches carry 57%. With tunnelling, the conductivity within such a grain is 0.75 W/(m K) along a, 0.75 along b and 0.49 along c. Tunnelling isn't calculated again for the mean values without four-phonon scattering and with one isotope of each element, but is held at 0.13 W/(m K).", "By the fitted force constants, the lowest optical mode at Γ is 66 cm⁻¹, moving the atoms mostly perpendicular to c, with 47% of its kinetic energy on Sb, 43% on Hg and 10% on P; and the lowest mode of the waves that double the cell, at A, is 38 cm⁻¹, moving the atoms mostly perpendicular to c, with 89% of its kinetic energy on Hg. Under 40 cm⁻¹ the fit can be off by tens of cm⁻¹, and can hide a weak instability. A mode can be low because its atoms are heavy, so these shares needn't show which atom is held most loosely.", "At 600 K its phonons are strongly damped. Heat then also shifts their frequencies, which is left out, and can change the value by a third or more.", "A separate calculation of its harmonic spectrum, by frozen waves, found no imaginary mode at its own wavevectors.", "The remaining notes are on the crystal's structure and ground state.", "The crystal's relaxation moved far from the starting structure.", "The crystal's strongest bonds, judged by their lengths, formed layers before its relaxation, and now form a three-dimensional network."]}, "run_times": {"this_property": ["Drawing of randomly displaced supercells: 1 s on 4 vCPUs (AMD EPYC).", "r²SCAN+rVV10 single point, 132 runs: from 16 s (18 atoms, 75 k-points) to 59 s (30 atoms, 72 k-points) on 16 vCPUs (AMD EPYC), summing to 74 min.", "phono3py and FourPhonon, phonon Boltzmann transport with three-phonon scattering and randomly sampled four-phonon processes, after a fit of force constants to given forces (3 atoms, 6,615 three-phonon q-points): 8.2 min on 16 vCPUs (AMD EPYC).", "Together these used 22 vCPU-hours."]}}